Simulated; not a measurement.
{"series": "exchange with a surface group, as the crystal changes (reaction: SiH₂Cl₂(g) + H* → SiH₂Cl* + HCl(g); face: (0001)-2×2 with N adatoms; cover of the other sites: H; at a surface N adatom)", "what_changes": "the crystal", "about": "These values are gathered from the members' own records, and the series may have further members that aren't given here. A pair of members is compared in the methods that have both. The methods disagree on it if two put it in opposite orders, each by more than any stated margin, and it's otherwise too close to tell if one is within that margin. Signs are counted likewise. A percentage is null where the mean size is within the margin. Agreement between methods doesn't show that they're right.", "quantities": [{"quantity": "the adsorption energy, in eV", "methods_and_checks": ["Plane-wave PAW DFT on slabs in the DFT code, with no zero-point terms. A learned potential proposed the structures, r²SCAN+rVV10 converged them, and any other method is a single point on those. This sort of step hasn't been checked against measurements. Where 17 of our saddles' energies from the gas were set against experiments, mostly for small molecules on silicon and metals, r²SCAN+rVV10 was off by 0.38 eV on average (70% of their mean size), and too low in 16. On the same structures the error was 0.30 eV (55%) in rev-vdW-DF2, 0.28 eV (51%) in RPBE. RPBE has no dispersion term, so can put a state that dispersion binds, as it does a large adsorbed molecule, far too high. The methods' agreement is therefore also counted without it."], "members": [{"member": "GaN", "note": "Its own record lists a doubt. Its path starts with one bond already parted, for which no saddle was located. Its barrier is out of a deeper well, in which a ligand has passed to the surface.", "r²SCAN+rVV10": -0.37, "HSE06-D3(BJ)": -0.51, "rev-vdW-DF2": -0.3, "RPBE": 0.28, "ωB97M-V": -0.42}, {"member": "InN", "r²SCAN+rVV10": -0.48, "HSE06-D3(BJ)": -0.62, "rev-vdW-DF2": -0.35, "RPBE": 0.4}], "agreement": {"margin": 0.03, "all methods but RPBE": {"on_each_member's_sign": {"agree": 2, "disagree": 0}, "on_each_pair's_order": {"agree": 1, "disagree": 0}}, "all methods": {"on_each_member's_sign": {"agree": 0, "disagree": 2}, "on_each_pair's_order": {"agree": 0, "disagree": 1}}, "HSE06-D3(BJ) against r²SCAN+rVV10": {"on_each_member's_sign": {"agree": 2, "disagree": 0}, "on_each_pair's_order": {"agree": 1, "disagree": 0}, "mean_difference": -0.14, "mean_absolute_difference_as_percent_of_the_mean_size": 32.9, "mean_absolute_difference_in_changes_between_members_as_percent_of_their_mean_size": 0.0}, "rev-vdW-DF2 against r²SCAN+rVV10": {"on_each_member's_sign": {"agree": 2, "disagree": 0}, "on_each_pair's_order": {"agree": 1, "disagree": 0}, "mean_difference": 0.1, "mean_absolute_difference_as_percent_of_the_mean_size": 23.5, "mean_absolute_difference_in_changes_between_members_as_percent_of_their_mean_size": 54.5}, "RPBE against r²SCAN+rVV10": {"on_each_member's_sign": {"agree": 0, "disagree": 2}, "on_each_pair's_order": {"agree": 0, "disagree": 1}, "mean_difference": 0.765, "mean_absolute_difference_as_percent_of_the_mean_size": 180.0, "mean_absolute_difference_in_changes_between_members_as_percent_of_their_mean_size": 209.1}}}, {"quantity": "the reaction energy, in eV", "methods_and_checks": ["Plane-wave PAW DFT on slabs in the DFT code, with no zero-point terms. A learned potential proposed the structures, r²SCAN+rVV10 converged them, and any other method is a single point on those. This sort of step hasn't been checked against measurements. Where 17 of our saddles' energies from the gas were set against experiments, mostly for small molecules on silicon and metals, r²SCAN+rVV10 was off by 0.38 eV on average (70% of their mean size), and too low in 16. On the same structures the error was 0.30 eV (55%) in rev-vdW-DF2, 0.28 eV (51%) in RPBE. RPBE has no dispersion term, so can put a state that dispersion binds, as it does a large adsorbed molecule, far too high. The methods' agreement is therefore also counted without it."], "members": [{"member": "GaN", "note": "Its own record lists a doubt. Its barrier is out of a deeper well, in which a ligand has passed to the surface.", "r²SCAN+rVV10": -0.11, "HSE06-D3(BJ)": -0.29, "rev-vdW-DF2": -0.01, "RPBE": 0.52, "ωB97M-V": -0.27}, {"member": "InN", "r²SCAN+rVV10": -0.22, "HSE06-D3(BJ)": -0.39, "rev-vdW-DF2": -0.11, "RPBE": 0.3}], "agreement": {"margin": 0.03, "all methods but RPBE": {"on_each_member's_sign": {"agree": 1, "disagree": 0, "too_close_to_tell": 1}, "on_each_pair's_order": {"agree": 1, "disagree": 0}}, "all methods": {"on_each_member's_sign": {"agree": 0, "disagree": 2}, "on_each_pair's_order": {"agree": 1, "disagree": 0}}, "HSE06-D3(BJ) against r²SCAN+rVV10": {"on_each_member's_sign": {"agree": 2, "disagree": 0}, "on_each_pair's_order": {"agree": 1, "disagree": 0}, "mean_difference": -0.175, "mean_absolute_difference_as_percent_of_the_mean_size": 106.1, "mean_absolute_difference_in_changes_between_members_as_percent_of_their_mean_size": 9.1}, "rev-vdW-DF2 against r²SCAN+rVV10": {"on_each_member's_sign": {"agree": 1, "disagree": 0, "too_close_to_tell": 1}, "on_each_pair's_order": {"agree": 1, "disagree": 0}, "mean_difference": 0.105, "mean_absolute_difference_as_percent_of_the_mean_size": 63.6, "mean_absolute_difference_in_changes_between_members_as_percent_of_their_mean_size": 9.1}, "RPBE against r²SCAN+rVV10": {"on_each_member's_sign": {"agree": 0, "disagree": 2}, "on_each_pair's_order": {"agree": 1, "disagree": 0}, "mean_difference": 0.575, "mean_absolute_difference_as_percent_of_the_mean_size": 348.5, "mean_absolute_difference_in_changes_between_members_as_percent_of_their_mean_size": 100.0}}}]}